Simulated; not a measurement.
{"formula": "SrIrPtGa2", "space_group": "P4/nmm", "property": "Bader charges", "method": {"name": "r²SCAN, with Bader's analysis of the density", "program": "our DFT code", "known_error": "In our tests on over 100 crystals, our DFT code's and VASP's mean charges of an element differed by 0.01 e in the median, and by about 0.3 e at most, in perchlorates, where our DFT code's match a calculation with all the electrons."}, "notes": ["A Bader charge is not an oxidation state: in a salt it's usually smaller, and in an alloy it also counts how the atoms share the space.", "Our own script averages the atoms' charges, and gives any maximum of the density on a bond between two like atoms of a non-metal or metalloid to those atoms.", "Electrons between the atoms, as in an electride, count as an atom's unless the density has a maximum there.", "The values leave out spin–orbit coupling."], "caution": "The crystal's structure or ground state is in some doubt; see the notes after the results.", "values": {"mean_charges_e": {"Sr": 1.42, "Ir": -1.44, "Pt": -0.94, "Ga": 0.48}, "mean_basin_volumes_Å3": {"Sr": 17.4, "Ir": 26.8, "Pt": 23.5, "Ga": 14.4}}, "structure": {"origin_choice": 2, "cell": {"a": 4.334, "c": 10.282}, "sites": [["Sr", "2c", 0.25, 0.25, 0.2501], ["Ir", "2c", 0.25, 0.25, 0.6274], ["Pt", "2a", 0.75, 0.25, 0], ["Ga", "2b", 0.75, 0.25, 0.5], ["Ga", "2c", 0.25, 0.25, 0.87]], "relaxed_in": "r²SCAN", "starting_structure": "a calculated one from the Open Quantum Materials Database"}, "ground_state": {"method": "r²SCAN", "program": "our DFT code", "energy_above_hull_meV_per_atom": 47, "magnetic_order": "none"}, "notes_on_the_results": {"notes": ["The remaining notes are on the crystal's structure and ground state.", "Another structure of this formula, one from OQMD in space group P4/nmm too but with its atoms arranged differently, lies 42 meV per atom below the crystal."]}, "run_times": {"this_property": ["Our DFT code, r²SCAN single point with Bader charges (10 atoms, 486 k-points): 63 s on 4 vCPUs (Intel Xeon)."]}}